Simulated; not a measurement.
{"formula": "BaGeTeO6", "space_group": "P312", "property": "second-order optical susceptibility", "method": {"name": "r²SCAN perturbation theory to third order, for the electrons at low frequency with the ions held", "program": "The DFT code, with our own scripts for the figures over directions", "known_error": "In our tests on 17 crystals with gaps over 1.5 eV in r²SCAN, a main entry was typically 15% from the one measured with infrared light and at worst 3 times it, in NaNO₂, and small entries were far rougher."}, "notes": ["The response has local fields but no excitons, and keeps r²SCAN's own gap, which is about 4.0 eV on its k-mesh, though a mesh can miss the band edges.", "d is half of χ⁽²⁾, in Voigt's notation with x along a and z along c. Symmetry, and Kleinman's at low frequency, gives the entries that aren't listed, and all change sign in the inverted crystal.", "A powder's d is Kurtz and Perry's root mean square over orientations, which ignores phase matching. The largest d is a size, without its sign.", "Miller's ratio is the powder's d over the cube of the mean linear susceptibility.", "A direction in square brackets is a lattice vector's.", "The values leave out spin–orbit coupling.", "The remaining notes are on the crystal's structure and ground state.", "The gap in r²SCAN is typically 20 to 30% too narrow, by our tests."], "structure": {"cell": {"a": 5.11, "c": 5.848}, "sites": [["Ba", "1a", 0, 0, 0], ["Ge", "1d", "1/3", "2/3", 0.5], ["Te", "1f", "2/3", "1/3", 0.5], ["O", "6l", 0.0039, 0.3885, 0.6856]], "relaxed_in": "r²SCAN", "starting_structure": "a calculated one, made by putting other elements into a structure from the Materials Project or the Crystallography Open Database and relaxing it with the learned potential PET-OMat"}, "values": {"powder_d_pm_per_V": 0.82, "largest_d_with_pump_and_harmonic_polarised_alike_pm_per_V": 1.19, "light_polarised_for_that_d": "along [1 −1 0]", "d_pm_per_V": {"d22": -1.19}, "refractive_indices_for_light_polarised": {"across c": 1.839, "along c": 1.725}, "miller_ratio_pm_per_V": 0.072}, "ground_state": {"method": "r²SCAN", "program": "dft", "energy_above_hull_meV_per_atom": 0, "magnetic_order": "none"}, "run_times": {"this_property": ["r²SCAN DFPT Raman tensors and χ⁽²⁾ with their ground state (9 atoms, 3×3×3 k-mesh, 4×4×4 k-mesh for the density and further k-points of its own for the field's response): 18 s on 16 vCPUs (AMD EPYC)."]}}